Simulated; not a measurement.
{"formula": "K3TlPo2", "space_group": "Ibam", "property": "orbital make-up of the electronic states", "method": {"name": "r²SCAN+rVV10, with Löwdin's projections of the states", "program": "our DFT code", "known_error": "In our tests on 61 crystals, our DFT code and VASP agreed within 0.05 eV on a centre and 1 point on a share nine times in ten, but another choice of orbitals often changes a share by 10 to 60% of itself, and typically moves a centre by 0.1 eV, or by 0.3 for an early metal's d and 0.7 for a metal's p."}, "notes": ["Our DFT code projects the states on free atoms' orbitals, made orthogonal by Löwdin's method, and our own script averages over energy, so counts and shares are approximate.", "A shell's centre is the mean energy of the middle 80% of its filled states, over all its element's atoms, and its marks are the means around their 10% and 90% points. Its count includes its share of the bonds, so a formally empty shell has one too.", "Energies are from the valence-band top, and states are counted down to −17 eV. A shell may have gaps between its marks, so its centre is a mean and needn't be a level. Weight in a distant band can pull a mark far out, and the centre too.", "The shares of the highest filled and the lowest empty state are means over any states that are degenerate with them. Those within 0.3 eV can differ, since a flatter band nearby can outweigh that state.", "The rest of the states lies in shells that aren't named, such as most elements' outer s, or in no orbital, as between the atoms. Most metals' empty p shells aren't projected on, so their neighbours' counts and shares take in part of that weight.", "These states are calculated without spin–orbit coupling, which would split Po 6p and Tl 6p.", "The remaining notes are on the crystal's structure and ground state.", "Nearly all the compounds of Po from which the hull is built are copies of like elements' compounds, so a missing competing phase is likelier than usual.", "Without spin–orbit coupling, the gap in r²SCAN+rVV10 of a compound of Pb, Bi or Po can be far wider than the real one, as it is in PbTe and Bi₂Te₃.", "With spin–orbit coupling a gap in r²SCAN+rVV10 is usually too narrow, so it needn't be nearer the real one than the gap without."], "values": {"filled_shells": {"K 3p": {"electrons_per_atom": 6.0, "centre_eV": -14.64, "lower_mark_eV": -14.8, "upper_mark_eV": -14.6}, "Tl 6s": {"electrons_per_atom": 1.9, "centre_eV": -5.45, "lower_mark_eV": -6.4, "upper_mark_eV": -0.9}, "Tl 6p": {"electrons_per_atom": 1.3, "centre_eV": -2.56, "lower_mark_eV": -10.2, "upper_mark_eV": -1.3}, "Po 6p": {"electrons_per_atom": 5.0, "centre_eV": -1.34, "lower_mark_eV": -2.2, "upper_mark_eV": -0.5}}, "shares_within_0.3_eV_of_the_valence_band_top_percent": {"Po 6p": 80, "Tl 6s": 13, "Tl 6p": 1, "the rest": 6}, "shares_within_0.3_eV_of_the_conduction_band_bottom_percent": {"Tl 6p": 50, "Po 6p": 25, "Tl 6s": 1, "the rest": 24}, "shares_of_the_highest_filled_state_percent": {"Po 6p": 82, "Tl 6s": 14, "the rest": 4}, "shares_of_the_lowest_empty_state_percent": {"Tl 6p": 43, "Po 6p": 27, "the rest": 30}}, "structure": {"cell": {"a": 7.345, "b": 18.279, "c": 7.392}, "sites": [["K", "4a", 0, 0, 0.25], ["K", "8j", 0.2378, 0.3219, 0], ["Tl", "4b", 0.5, 0, 0.25], ["Po", "8j", 0.251, 0.1266, 0]], "relaxed_in": "r²SCAN+rVV10", "starting_structure": "a guess, made by putting other elements into another crystal's structure, with its cell estimated from like compounds, by learned potentials and a fit to DFT's volumes"}, "ground_state": {"method": "r²SCAN+rVV10", "program": "our DFT code", "energy_above_hull_meV_per_atom": 30, "magnetic_order": "none"}, "notes_on_the_results": {"notes": ["The highest energy at which K 3p holds most of the states is −14.55 eV, and the next band begins 2.45 eV above that."]}, "run_times": {"this_property": ["Our DFT code, r²SCAN+rVV10 single point with density of states (12 atoms, 4×4×4 k-mesh, 8×8×8 k-mesh for the density of states): 55 s on 16 vCPUs (Intel Xeon)."]}}